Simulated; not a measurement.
{"formula": "CuMn2F9", "space_group": "P-3m1", "property": "band gap", "method": {"name": "HSE06, without phonons or spin–orbit coupling", "program": "dft", "known_error": "In our tests HSE06 and r²SCAN disagreed on which magnets are half-metals, as on Co₂MnSi and Co₂FeSi, and we have no test of one spin's gap against measurement."}, "notes": ["Those differ slightly, which adds to the error of any difference between the runs, and can by itself fail a check.", "HSE06 exaggerates a metal's splitting of the spins, and can make a half-metal of one that really has no such gap, or no moments.", "The calculation keeps the crystal's symmetry, so it could miss a gap that needs orbitals or charges to order, or atoms to pair.", "The remaining notes are on the crystal's structure and ground state.", "r²SCAN+U can choose the wrong magnetic order, or give one to a crystal that really has none."], "caution": "Some of these results are doubtful; see the notes after them.", "structure": {"cell": {"a": 5.357, "c": 6.574}, "sites": [["Cu", "1a", 0, 0, 0], ["Mn", "2d", "1/3", "2/3", 0.3303], ["F", "3f", 0.5, 0, 0.5], ["F", "6i", 0.1693, 0.8307, 0.1725]], "relaxed_in": "r²SCAN+U (U = 1.7 eV on Mn)", "starting_structure": "a calculated one, made by putting other elements into a structure from the Materials Project or the Crystallography Open Database and relaxing it with the learned potential PET-OMat"}, "values": {"band_gap_eV": 0.0, "gap_of_one_spin_eV": 5.45, "sizes_of_the_largest_moments_within_atomic_spheres_μB": {"Mn": 3.03, "Cu": 0.92}}, "ground_state": {"method": "r²SCAN+U", "program": "dft", "energy_above_hull_meV_per_atom": 33, "band_gap_eV": 0.0, "magnetic_order": "ferrimagnetic"}, "notes_on_the_results": {"notes": ["The bands touch, cross or nearly do, so any gap is under 0.05 eV.", "The band edges aren't followed once the gap has closed, so how far the bands overlap or have crossed is unknown.", "It is a half-metal in HSE06: the minority spin has a gap of 5.45 eV, with the Fermi level about 2.4 eV above the gap's lower edge.", "HSE06's state is the lower of two that were found with the d or f orbitals filled differently, by 18 meV per atom.", "In r²SCAN+U it is a half-metal too.", "The remaining notes are on the crystal's structure and ground state.", "The gap depends on the magnetic order: on the k-points of the final runs in r²SCAN+U, an order with opposed spins at +15.5 meV per Cu or Mn atom has a gap of about 0.3 eV, where the given order has none.", "The crystal comes out as a metal with its U, which suits insulators: a U favours moments, and an order of charges or orbitals that would open a gap can be missed."]}, "run_times": {"this_property": ["HSE06 single point with band energies, 3 runs (12 atoms, 100 k-points, spin-polarised): from 6.3 min (bands at 13 k-points) to 12 min (bands at 20 k-points) on 16 vCPUs (AMD EPYC), summing to 28 min.", "PBEsol+U single point, 3 runs (12 atoms, 18 k-points, spin-polarised): 6 to 63 s each on 4 vCPUs (AMD EPYC), summing to 76 s.", "PBEsol+U search for the lowest filling of the orbitals (12 atoms, 18 k-points, spin-polarised, light settings): 79 s on 4 vCPUs (AMD EPYC).", "PBEsol+U single point, 3 runs (12 atoms, 18 k-points, spin-polarised): 10 to 12 s each on 4 vCPUs (AMD EPYC), summing to 34 s.", "Together these used 7.8 vCPU-hours."]}}